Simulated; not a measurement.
{"step": "cyclo[CH(O)CHCHCHCHCH]* → CHCHCHCHCHCHO*", "face": "Rh(100)", "about": "Part of a network of reactions for the thermal atomic layer deposition of Rh on itself. The slab was cut from the crystal at rev-vdW-DF2's lattice (a = 3.811 Å), and is 7.6 Å thick, with its lowest 60% of atoms held. In rev-vdW-DF2 its surface energy is 14% above that of the lowest face that was tried, (111). In rev-vdW-DF2's tests of this slab with Cl, CO and an adatom, a finer k-mesh than the energies' moved an energy of adsorption by up to 0.01 eV (0.6%), a wider cell (where the site was the same) by 0.007 eV (0.4%), and more held layers by 0.02 eV (1.1%), where the percentages are of those energies' mean size.", "method": "Plane-wave PAW DFT in our DFT code. rev-vdW-DF2 made the structures and vibrations, from starts that learned potentials proposed, and r²SCAN+rVV10, optB88-vdW and RPBE are single points on those structures. optB88-vdW is close kin to rev-vdW-DF2, so their agreement shows little, and RPBE has no dispersion, so it binds large fragments too weakly. A star marks what is adsorbed. Each fragment is alone in its cell on a clean face, where a film that grows is crowded and rough. Energies are electronic, with no zero-point energy unless they say so. The slab is Rh80, with its lowest 48 atoms held, in a cell of 1.16 nm² by 25 Å, with a dipole correction. Its k-mesh is 2×2 shifted for structures and 3×3 for energies, which are extrapolated from a Gaussian smearing of 0.2 eV. Each energy had a search for lower electronic states. rev-vdW-DF2's also tested for a magnet, and the other methods have spin only where it found one. Wavenumbers are with the slab held still, so by the reduced mass the stretch of a bond to one of its atoms is too low, by up to about half where that atom is much the lighter. Reactants and products are each at their lowest found, and apart, from runs that aren't among those timed here. Atoms count as bonded within 1.22 times the sum of their covalent radii plus 0.1 Å, and hollows of different stacking aren't told apart.", "search": "The learned potential PET-MAD began 18 scans and 40 guesses with the bonds half made, and refined the lowest, which it also tried at 24 other places. Another learned potential climbed from 32 copies of the lowest tops. DFT tried 2 of the lowest paths, and a lower one may exist. Moves between sites and conformers are taken to be faster than the step. One calculator jumped between all these structures, which is the likely cause of any warning on its trajectory's energy.", "known_errors": ["Against 15 barriers of small molecules on Ru, Rh, Ir and NiAl, derived from measurements (three are those of functionals that match molecular beams, one of them RPBE), the mean absolute error was 0.41 eV (46% of the mean size) in rev-vdW-DF2, 0.50 (55%) in r²SCAN+rVV10, 0.35 (39%) in optB88-vdW and 0.16 (18%) in RPBE. On average rev-vdW-DF2 put the 7 from the gas 0.56 eV (77%) too low, the 5 splittings on the surface 0.29 eV (31%) too low and the 3 recombinations 0.28 eV (22%) too high. In rev-vdW-DF2, 29 differences between them of over 0.2 eV (0.87 on average) were 58% off, and 86% had the right sign. So rev-vdW-DF2 missed our pass mark (0.2 eV and 25%, with differences under 50% off and 85% right in sign). RPBE met it. Trends between faces are barely tested. No measured case had a halogen, a precursor or a large ligand, or was on Mo or a silicide.", "A random 162 steps were searched again on PET-MAD alone, about three times as hard and from another seed. In rev-vdW-DF2 its top was over 0.1 eV lower (about 14% of a typical barrier) in 24, and that much higher in 11. Only 10 of the lower ones were converged saddles that lead to the products, and those were at most 0.5 eV lower.", "As a test of the program alone, VASP made r²SCAN+rVV10 single points on the same structures for 1099 steps of smaller fragments without spin. Its barriers differed from our DFT code's by a mean 0.004 eV (0.6% of their mean size), and by at most 0.03."], "outcome": "The top is a saddle that was converged on DFT's forces, with a negative curvature along its mode. DFT relaxations from its two sides gave the structures before and after it. Those could stop at 0.05 eV/Å, so either may be a shelf and no true minimum.", "top_above_the_reactants_eV": {"rev-vdW-DF2": 0.92, "r²SCAN+rVV10": 0.91, "optB88-vdW": 0.94, "RPBE": 0.84, "range": "0.10 eV, 11% of their mean size (0.03 eV without RPBE)"}, "reaction_energy_eV": {"rev-vdW-DF2": -0.31, "r²SCAN+rVV10": -0.35, "optB88-vdW": -0.32, "RPBE": -0.41, "range": "0.10 eV, 29% of their mean size (0.04 eV without RPBE)", "signs": "agree"}, "rates": {"about": "By transition-state theory, at kT/h over the highest in free energy of the top and the two sides, with no tunnelling, diffusion or count of equivalent paths. Where two fragments meet, a constant is per site, and is to be multiplied by both coverages. The adsorbate's atoms vibrate harmonically on a rigid slab, with imaginary modes and those under 50 cm⁻¹ raised to that, which understates the entropy of what is loosely bound.", "°C": [200, 300, 400], "forward": {"rev-vdW-DF2_zero_point_change_to_the_top_eV": -0.07, "rev-vdW-DF2_prefactor_over_the_top_at_300_°C_per_s": "5.8e+12", "log10_rate_constant_per_s": {"rev-vdW-DF2": [3.6, 5.3, 6.4], "r²SCAN+rVV10": [3.7, 5.3, 6.5], "optB88-vdW": [3.4, 5.1, 6.3], "RPBE": [4.4, 6.0, 7.0], "range": [1.0, 0.9, 0.7], "range_without_RPBE": [0.3, 0.2, 0.2]}}, "backward": {"rev-vdW-DF2_zero_point_change_to_the_top_eV": 0.0, "rev-vdW-DF2_prefactor_over_the_top_at_300_°C_per_s": "4.5e+12", "log10_rate_constant_per_s": {"rev-vdW-DF2": [-0.4, 1.9, 3.5], "r²SCAN+rVV10": [-0.7, 1.6, 3.3], "optB88-vdW": [-0.7, 1.7, 3.3], "RPBE": [-0.7, 1.6, 3.3], "range": [0.3, 0.3, 0.2], "range_without_RPBE": [0.3, 0.3, 0.2]}}}, "in_rev-vdW-DF2": {"apart": {"cyclo[CH(O)CHCHCHCHCH]*": "O to 2 Rh; C to 1 Rh (×2); C to 2 Rh (×3)", "CHCHCHCHCHCHO*": "C to 2 Rh; C to 1 Rh (×5); O to 1 Rh"}, "along_the_path": {"before": {"eV_against_the_top_on_the_structures_mesh": -0.69, "parting_C2–C4_Å": 1.53, "bonded": "O to 2 Rh; C to 1 Rh (×5)"}, "top": {"eV_against_the_top_on_the_structures_mesh": 0.0, "parting_C2–C4_Å": 1.97, "bonded": "O to 2 Rh; C to 1 Rh (×5); C to 2 Rh"}, "after": {"eV_against_the_top_on_the_structures_mesh": -0.98, "parting_C2–C4_Å": 2.79, "bonded": "O to 2 Rh; C to 1 Rh (×5); C to 2 Rh"}}, "at_the_top": {"bonds_to_the_slab_Å": {"O1–Rh(s)": [2.17, 2.21], "C2–Rh(s)": [2.31], "C4–Rh(s)": [2.14, 2.14], "C6–Rh(s)": [2.22], "C8–Rh(s)": [2.13], "C10–Rh(s)": [2.21], "C12–Rh(s)": [2.12]}, "own_bonds_Å": {"O1–C2": 1.35, "C4–C6": 1.44, "C6–C8": 1.46, "C8–C10": 1.46, "C2–C12": 1.49, "C10–C12": 1.43}, "bader_charge_e": -0.62, "bader_charges_e": {"O1": -1.0, "C2": 0.59, "C4": -0.23, "C6": -0.07, "C8": -0.07, "C10": -0.07, "C12": -0.09}, "work_function_eV": {"clean": 5.37, "with_it": 4.45}, "d_band_centre_of_the_bonded_atoms_when_clean_eV": -1.69, "largest_move_of_a_slab_atom_Å": 0.17, "wavenumbers_cm-1": "373i 89 129 179 269 317 340 361 385 408 451 502 534 565 740 772 786 834 855 884 930 952 974 1026 1098 1132 1164 1193 1250 1318 1346 1360 1403 2879 2980 3005 3013 3024 3047", "structure_Å": "O1 0.00 0.00 1.79; C2 1.00 0.75 2.30; H3 1.25 0.42 3.33; C4 2.77 0.05 1.79; H5 2.80 -0.91 2.32; C6 3.77 1.02 2.11; H7 4.63 0.68 2.70; C8 3.55 2.46 2.10; H9 4.31 3.06 2.61; C10 2.19 3.00 2.14; H11 2.12 4.05 2.46; C12 0.99 2.22 2.11; H13 0.08 2.70 2.50; Rh(s) 1.40 0.03 0.14; Rh(s) -1.37 0.14 0.08; Rh(s) 4.11 0.10 0.12; Rh(s) 4.06 2.83 0.05; Rh(s) 1.33 2.87 0.12"}}, "run_times": ["a search for a fragment's poses with the learned potential PET-MAD (93 atoms): 624 s on 16 vCPUs (Intel Xeon).", "a search for a step's saddles with the learned potential PET-MAD (93 atoms): 1,570 s on 16 vCPUs (AMD EPYC).", "rev-vdW-DF2 search for a saddle and its ends in our DFT code, with the learned potential PET-MAD choosing the steps, 2 runs (93 atoms): 654 to 1,110 s each on 16 vCPUs (AMD EPYC, Intel Xeon).", "rev-vdW-DF2 relaxation of a slab in our DFT code (80 atoms): 67 s on 16 vCPUs (Intel Xeon).", "rev-vdW-DF2 single point on a slab in our DFT code, with a search for lower electronic states, 3 runs (80 to 93 atoms): 36 to 719 s each on 16 vCPUs (AMD EPYC, Intel Xeon).", "r²SCAN+rVV10 single point on a slab in our DFT code, with a search for lower electronic states, 2 runs (80 to 93 atoms): 157 to 732 s each on 16 vCPUs (AMD EPYC, Intel Xeon).", "optB88-vdW single point on a slab in our DFT code, with a search for lower electronic states, 2 runs (80 to 93 atoms): 81 to 129 s each on 16 vCPUs (AMD EPYC, Intel Xeon).", "RPBE single point on a slab in our DFT code, with a search for lower electronic states, 2 runs (80 to 93 atoms): 102 to 153 s each on 16 vCPUs (Intel Xeon).", "searches for saddles and their ends with a learned potential, and not DFT (93 atoms): 6 s on one shared H100.", "rev-vdW-DF2 force constants of an adsorbate by finite differences in our DFT code, 3 runs (93 atoms): 600 to 2,019 s each on 16 vCPUs (AMD EPYC, Intel Xeon)."]}